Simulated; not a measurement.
{"material": "amorphous Hf₆₂La₃₈ oxide", "family": "amorphous high-κ oxides", "design": {"base": "Hf", "second": "La", "second_percent": 38, "third": null, "third_percent": 0, "fourth": null, "fourth_percent": 0, "nitrogen": 0}, "nominal_atomic_percent": {"Hf": 22.06, "La": 13.52, "O": 64.41}, "method": "One cell of this glass, which learned potentials quenched from the melt and DFT then relaxed. One cell's values scatter about the glass's. Springs kept the hot anions from pairing. So fast a quench leaves more disorder than a real glass has, and the composition may really crystallise or unmix. VASP then calculated the cells in r²SCAN+rVV10 at one k-point, without spin. A cell counts as relaxed if no force is over 0.15 eV/Å. A learned potential proposes how the ions follow a strain or a field, and directions in which it slides are pinned. That can leave one cell's modulus a fifth too high. The moduli are Voigt's averages, an upper bound. Neighbours are counted within 1.32 times the cation's usual distance to its three nearest anions, and their means are over the cations. The mean bond length averages each kind of bond's median. The formation energy is from the elements' crystals and molecules, whose runs had their own cutoff and k-meshes, with no correction. The electrons' responses are plain r²SCAN's. The spectrum is of independent electrons on a finer mesh, with the empty bands raised by HSE06's shift. Tauc's line is fitted where α is 30,000 to 200,000 per cm, and no gap is given where it ends well below the cells' lowest transitions. The index is at 633 nm, from ε∞ in a finite field, with that spectrum's dispersion.", "check_against_measurements": {"summary": "Against measurements on dense films and bulk glasses of oxides and oxynitrides, this method's mean error, and its root-mean-square error in a change, were: density 1% low and 5% (45 cases); Young's modulus 18% low and 21% (29 cases); index 1% high and 3% (34 cases); dielectric constant κ 3% low and 37% (76 cases); Tauc gap 13% low and 23% (31 cases, and 1 with no value). Over amorphous materials of all sorts, they were 1% high and 2% for 50 bond lengths, and 1% high and 13% for 53 coordination numbers. No formation energy or thermal conductivity was compared.", "properties": {"density": {"bar": "met", "least_change_taken_as_resolved": "12%"}, "Young's modulus": {"bar": "missed, with an error in a change of 21% (23% among films), against a bar of 11% and 64% for predicting no change", "least_change_taken_as_resolved": "26%"}, "refractive index": {"bar": "missed, with an error in a change of 4.1% among films, against a bar of 3.5% and 19% for predicting no change", "least_change_taken_as_resolved": "7%"}, "dielectric constant κ": {"bar": "missed, with an error in a change of 37% (45% among films), against a bar of 15% and 90% for predicting no change", "least_change_taken_as_resolved": "57%"}, "Tauc gap": {"bar": "missed, with an error in a change of 23%, against a bar of 9% and 39% for predicting no change", "least_change_taken_as_resolved": "26%"}, "mean bond length": {"bar": "missed, with an error in a change of 2.7% among films, against a bar of 2% and 22% for predicting no change", "least_change_taken_as_resolved": "4%"}, "mean coordination number": {"bar": "missed, with an error in a change of 13% (15% among films), against a bar of 10% and 69% for predicting no change", "least_change_taken_as_resolved": "17%"}}}, "known_limit": "In the comparison with measurements, five of nine films with much La or Zr had a calculated κ of 1.6 to 1.8 times the measured one, though two of LaLuO₃ had a third too little. So a rise in κ that comes from adding either may not be real.", "atoms_in_the_cell": {"Hf": 22, "La": 14, "O": 65}, "density_g_per_cm3": 8.133, "youngs_modulus_gpa": 109.496, "mean_coordination": 6.472, "mean_bond_length_angstrom": 2.269, "formation_energy_ev_per_atom": -3.768, "static_dielectric_constant": 24.857, "refractive_index": 2.078, "tauc_gap_ev": 5.487, "bulk_modulus_gpa": 95.007, "shear_modulus_gpa": 41.859, "electronic_dielectric_constant": 4.196, "hse06_gap_between_levels_at_gamma_ev": 5.469, "failures": [], "structure_from_the_learned_potential": {"cubic_cell_side_angstrom": 11.234, "positions_angstrom": {"Hf": [[7.684, 7.107, 3.818], [7.426, 0.501, 10.176], [7.754, 5.196, 6.328], [9.263, 1.943, 4.994], [3.935, 4.859, 5.298], [4.973, 0.977, 1.199], [5.618, 9.136, 10.986], [8.853, 1.863, 1.518], [0.27, 3.364, 11.155], [9.822, 2.936, 8.292], [3.572, 3.72, 10.873], [9.639, 4.861, 2.514], [1.693, 8.612, 7.692], [4.163, 1.072, 4.651], [0.797, 0.796, 6.083], [10.314, 9.022, 5.104], [1.916, 8.977, 10.983], [7.46, 10.885, 6.998], [3.579, 9.723, 2.506], [4.702, 8.51, 5.305], [8.619, 8.169, 0.602], [2.055, 3.723, 7.767]], "La": [[7.761, 4.887, 10.401], [0.112, 6.293, 9.693], [1.737, 3.101, 3.324], [6.281, 3.458, 3.192], [10.769, 10.939, 9.383], [3.75, 0.126, 8.407], [7.033, 10.474, 3.511], [4.72, 6.571, 1.889], [1.322, 6.837, 2.493], [8.039, 7.937, 8.039], [0.06, 10.905, 1.946], [11.143, 5.724, 5.768], [4.368, 6.593, 8.511], [5.847, 2.896, 7.737]], "O": [[4.444, 6.652, 6.016], [7.589, 0.841, 5.429], [6.17, 9.581, 6.365], [3.411, 8.036, 3.614], [2.216, 1.012, 4.65], [9.287, 6.045, 7.389], [8.357, 3.848, 1.145], [8.923, 9.532, 6.482], [1.153, 10.86, 11.046], [8.685, 3.325, 6.445], [4.55, 5.43, 10.706], [9.915, 4.304, 9.877], [0.162, 4.839, 3.499], [8.718, 3.133, 3.466], [4.785, 3.019, 1.123], [3.85, 8.569, 0.713], [7.534, 9.838, 11.181], [3.208, 5.343, 3.377], [8.927, 7.09, 10.213], [1.166, 10.617, 7.541], [10.235, 9.211, 0.883], [4.662, 1.219, 6.507], [7.931, 2.537, 9.262], [10.149, 1.22, 7.027], [4.058, 2.44, 9.441], [5.948, 8.219, 9.227], [9.069, 0.602, 3.068], [6.044, 4.223, 5.549], [5.231, 11.201, 10.59], [3.365, 9.113, 6.695], [11.136, 2.06, 9.57], [0.076, 4.127, 7.568], [11.23, 10.673, 4.694], [4.064, 3.053, 4.228], [6.462, 5.676, 2.959], [8.878, 6.679, 2.037], [2.002, 6.609, 8.107], [0.096, 8.053, 6.603], [2.017, 4.424, 5.768], [11.19, 2.265, 4.823], [6.987, 1.385, 0.831], [8.906, 5.534, 4.512], [8.445, 10.542, 8.819], [6.753, 5.237, 8.185], [8.744, 8.848, 3.747], [3.146, 9.163, 9.376], [1.678, 9.261, 1.912], [6.042, 8.253, 3.663], [5.452, 10.221, 1.735], [7.247, 7.074, 5.826], [3.22, 0.488, 2.106], [2.049, 3.322, 0.924], [6.555, 7.6, 0.751], [9.294, 0.739, 11.146], [11.163, 7.528, 4.071], [3.971, 4.388, 7.44], [0.504, 8.666, 9.434], [2.043, 1.83, 7.38], [10.936, 5.072, 0.897], [5.691, 1.215, 3.179], [1.512, 7.052, 0.15], [10.874, 2.29, 1.535], [4.47, 10.338, 4.287], [6.302, 0.616, 8.38], [1.774, 4.232, 9.784]]}}, "structure_relaxed_by_dft": {"cubic_cell_side_angstrom": 11.216, "positions_angstrom": {"Hf": [[7.663, 7.088, 3.78], [7.415, 0.503, 10.166], [7.753, 5.21, 6.32], [9.241, 1.936, 4.995], [3.946, 4.845, 5.325], [4.949, 0.964, 1.187], [5.653, 9.098, 10.99], [8.83, 1.852, 1.525], [0.273, 3.364, 11.147], [9.769, 2.947, 8.305], [3.573, 3.706, 10.869], [9.616, 4.843, 2.518], [1.667, 8.601, 7.662], [4.141, 1.054, 4.671], [0.783, 0.81, 6.086], [10.278, 9.026, 5.04], [1.902, 8.934, 10.953], [7.441, 10.887, 6.982], [3.581, 9.687, 2.497], [4.693, 8.484, 5.294], [8.659, 8.193, 0.638], [2.012, 3.753, 7.746]], "La": [[7.688, 5.003, 10.456], [0.073, 6.261, 9.648], [1.748, 3.114, 3.347], [6.252, 3.432, 3.197], [10.75, 10.929, 9.376], [3.724, 0.113, 8.43], [7.006, 10.465, 3.527], [4.721, 6.538, 1.874], [1.323, 6.804, 2.473], [8.043, 7.954, 8.01], [0.125, 10.927, 1.931], [11.155, 5.753, 5.761], [4.327, 6.607, 8.51], [5.866, 2.882, 7.732]], "O": [[4.451, 6.638, 6.037], [7.524, 0.888, 5.429], [6.171, 9.585, 6.298], [3.396, 8.003, 3.609], [2.195, 1.001, 4.644], [9.291, 6.082, 7.359], [8.334, 3.826, 1.14], [8.898, 9.547, 6.417], [1.236, 10.858, 10.976], [8.656, 3.332, 6.461], [4.607, 5.397, 10.685], [9.848, 4.308, 9.867], [0.17, 4.842, 3.49], [8.688, 3.128, 3.468], [4.775, 3.011, 1.156], [3.862, 8.544, 0.693], [7.552, 9.828, 0.008], [3.252, 5.32, 3.389], [8.937, 7.129, 10.209], [1.186, 10.614, 7.539], [10.307, 9.223, 0.814], [4.627, 1.2, 6.532], [7.904, 2.476, 9.255], [10.101, 1.2, 7.024], [4.103, 2.39, 9.5], [5.958, 8.207, 9.206], [9.056, 0.607, 3.098], [6.041, 4.236, 5.553], [5.231, 11.144, 10.576], [3.358, 9.081, 6.678], [11.107, 2.074, 9.559], [0.04, 4.159, 7.584], [11.203, 10.681, 4.666], [4.059, 3.032, 4.275], [6.49, 5.644, 2.896], [8.888, 6.66, 2.02], [1.938, 6.569, 8.009], [0.077, 8.086, 6.545], [2.006, 4.424, 5.754], [11.17, 2.302, 4.856], [6.968, 1.352, 0.86], [8.894, 5.529, 4.501], [8.417, 10.487, 8.816], [6.784, 5.242, 8.196], [8.723, 8.836, 3.64], [3.129, 9.055, 9.329], [1.683, 9.22, 1.891], [6.012, 8.22, 3.62], [5.444, 10.196, 1.734], [7.224, 7.08, 5.788], [3.189, 0.462, 2.091], [2.046, 3.324, 0.946], [6.591, 7.534, 0.724], [9.29, 0.738, 11.13], [11.131, 7.53, 4.021], [3.956, 4.368, 7.455], [0.485, 8.645, 9.403], [2.014, 1.856, 7.372], [10.904, 5.068, 0.884], [5.64, 1.203, 3.175], [1.536, 7.003, 0.125], [10.864, 2.279, 1.548], [4.443, 10.308, 4.282], [6.285, 0.594, 8.375], [1.784, 4.217, 9.781]]}}, "run_times": ["melt and quench on the learned potential PET-MAD-S 1.6 (with VASP's single points, to correct its pressure), 4 runs (101 to 104 atoms): 6,205 to 7,041 s each on 4 vCPUs (AMD EPYC).", "r²SCAN+rVV10 relaxation in VASP, 6 runs (101 to 104 atoms): 483 to 1,782 s each on 16 vCPUs (AMD EPYC, Intel Xeon).", "r²SCAN response to a field in VASP, 4 runs (101 to 104 atoms): 1,799 to 3,819 s each on 16 vCPUs (AMD EPYC, Intel Xeon).", "r²SCAN+rVV10 force constants in VASP, 4 runs (101 to 104 atoms): 1,276 to 2,203 s each on 16 vCPUs (AMD EPYC, Intel Xeon).", "r²SCAN+rVV10 elastic constants in VASP, 6 runs (101 to 104 atoms): 1,831 to 4,080 s each on 16 vCPUs (AMD EPYC, Intel Xeon).", "HSE06 levels in VASP, 4 runs (101 to 104 atoms): 395 to 624 s each on 16 vCPUs (AMD EPYC, Intel Xeon).", "r²SCAN optical spectrum in VASP, 4 runs (101 to 104 atoms): 821 to 1,471 s each on 16 vCPUs (AMD EPYC, Intel Xeon).", "melt and quench on the learned potential PET-MAD-S 1.6, 2 runs (104 atoms): 5,482 to 7,684 s each on 4 vCPUs (AMD EPYC, Intel Xeon)."]}